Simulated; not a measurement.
{"formula": "SrGa2Si2O8", "space_group": "C2/c", "property": "electric field gradients and quadrupole couplings", "method": {"name": "r²SCAN", "program": "dft", "known_error": "In our tests on 74 crystals, 83 quadrupole couplings of various elements lay typically 10% from the measured ones, and within 25% four times in five, though small ones can be far off."}, "notes": ["The gradients are for atoms at rest. Vzz is the tensor's principal value of largest size. A coupling is the size of eQVzz/h, for the isotope's tabulated quadrupole moment Q (Stone, IAEA, INDC(NDS)-0833, 2021). A site's number counts its element's sites in the structure's order.", "The remaining notes are on the crystal's structure and ground state.", "A real form can lie above another if it is made at high pressure or temperature. DFT can also misrank two forms, as r²SCAN puts rutile above anatase, and hcp Co above bcc.", "The gap in r²SCAN is typically 20 to 30% too narrow, by our tests."], "caution": "Some of these results are doubtful; see the notes after them.", "structure": {"cell": {"a": 13.253, "b": 13.169, "c": 8.504, "beta": 99.93}, "sites": [["Sr", "8f", 0.1842, 0.2463, 0.1993], ["Ga", "8f", 0.0799, 0.3735, 0.5242], ["Ga", "8f", 0.1301, 0.0713, 0.8804], ["Si", "8f", 0.0792, 0.1396, 0.508], ["Si", "8f", 0.1444, 0.4215, 0.9021], ["O", "8f", 0.0439, 0.1339, 0.9973], ["O", "8f", 0.059, 0.3743, 0.9977], ["O", "8f", 0.1076, 0.2503, 0.4405], ["O", "8f", 0.1189, 0.0647, 0.3795], ["O", "8f", 0.1356, 0.4568, 0.392], ["O", "8f", 0.1414, 0.1267, 0.6884], ["O", "8f", 0.1474, 0.3712, 0.729], ["O", "8f", 0.2503, 0.3751, 0.0061]], "relaxed_in": "r²SCAN", "starting_structure": "a measured one from the Crystallography Open Database"}, "values": {"sites": {"Sr": {"Vzz_1e21_V_per_m2": -6.21, "asymmetry": 0.24, "isotope": "87Sr", "quadrupole_coupling_size_MHz": 45.8, "highest_NQR_line_MHz": 7.6}, "Ga1": {"Vzz_1e21_V_per_m2": 3.11, "asymmetry": 0.69, "Vzz_axis": "towards a neighbouring O", "isotope": "69Ga", "quadrupole_coupling_size_MHz": 12.8, "highest_NQR_line_MHz": 6.92}, "Ga2": {"Vzz_1e21_V_per_m2": 5.55, "asymmetry": 0.63, "Vzz_axis": "at 86° to its shortest bond (to O)", "isotope": "69Ga", "quadrupole_coupling_size_MHz": 23.0, "highest_NQR_line_MHz": 12.2}, "Si1": {"Vzz_1e21_V_per_m2": -0.92, "asymmetry": 0.83}, "Si2": {"Vzz_1e21_V_per_m2": 1.87, "asymmetry": 0.73}, "O1": {"Vzz_1e21_V_per_m2": 7.56, "asymmetry": 0.64, "isotope": "17O", "quadrupole_coupling_size_MHz": 4.68, "highest_NQR_line_MHz": 1.31}, "O2": {"Vzz_1e21_V_per_m2": 7.4, "asymmetry": 0.63, "isotope": "17O", "quadrupole_coupling_size_MHz": 4.58, "highest_NQR_line_MHz": 1.29}, "O3": {"Vzz_1e21_V_per_m2": 6.0, "asymmetry": 0.55, "isotope": "17O", "quadrupole_coupling_size_MHz": 3.71, "highest_NQR_line_MHz": 1.06}, "O4": {"Vzz_1e21_V_per_m2": 7.68, "asymmetry": 0.67, "isotope": "17O", "quadrupole_coupling_size_MHz": 4.76, "highest_NQR_line_MHz": 1.33}, "O5": {"Vzz_1e21_V_per_m2": 7.35, "asymmetry": 0.5, "isotope": "17O", "quadrupole_coupling_size_MHz": 4.55, "highest_NQR_line_MHz": 1.31}, "O6": {"Vzz_1e21_V_per_m2": 8.09, "asymmetry": 0.53, "isotope": "17O", "quadrupole_coupling_size_MHz": 5.01, "highest_NQR_line_MHz": 1.43}, "O7": {"Vzz_1e21_V_per_m2": 7.65, "asymmetry": 0.56, "isotope": "17O", "quadrupole_coupling_size_MHz": 4.74, "highest_NQR_line_MHz": 1.35}, "O8": {"Vzz_1e21_V_per_m2": 6.32, "asymmetry": 0.75, "isotope": "17O", "quadrupole_coupling_size_MHz": 3.91, "highest_NQR_line_MHz": 1.08}}}, "ground_state": {"method": "r²SCAN", "program": "dft", "energy_above_hull_meV_per_atom": 19, "magnetic_order": "none"}, "notes_on_the_results": {"notes": ["By Löwdin's projections, Ga1's p orbital along the axis of Vzz holds 0.39 electrons, and the two across it 0.41 each on average; Ga2's p orbital along the axis of Vzz holds 0.39 electrons, and the two across it 0.41 each on average. These counts move charge from anions to cations, so they compare only between sites with like neighbours, and to about 0.03 electron. In our tests an imbalance of under 0.2 electron followed the gradient poorly.", "Where the asymmetry is near 1, Vzz's sign and axis say little.", "The remaining notes are on the crystal's structure and ground state.", "The crystal lies 19 meV per atom above another structure of this formula, one from the Materials Project in space group P2_1/c."]}, "run_times": {"this_property": ["r²SCAN single point with electric field gradients (52 atoms, 60 k-points): 26 s on 16 vCPUs (AMD EPYC).", "r²SCAN single point (52 atoms, 60 k-points): 61 s on 16 vCPUs (Intel Xeon).", "Together these used 23 vCPU-minutes."]}}